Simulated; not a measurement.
{"reaction": "Mn(allyl)2 → Mn(allyl) + allyl", "what": "Loss of allyl from bis(allyl)manganese as a radical, in the gas", "ligands": {"allyl": "allyl"}, "about": "Each species is calculated as one uncharged molecule in vacuum, in its lowest form found, whatever its form in a real solid, liquid or vapour. Molecules are chosen to fill series, and some have never been made.", "series": ["Loss of allyl from M(allyl)2 as a radical, in the gas", "Loss of X from MnX2 as a radical, in the gas"], "method": {"program": "The DFT code, in Gaussian basis sets, with all electrons and scalar relativity (X2C).", "structures": "Shapes, conformers and spins were searched with the learned potential OrbMol-v2. The lowest few of each spin were then relaxed in PBE0-D3(BJ), which also gave the harmonic vibrations. That used x2c-TZVPPall on C and H, and the energies' basis on other atoms.", "energies": "Single points on those structures, each with a search for lower electronic states, in x2c-TZVPPall (quadruple zeta from K on) with added diffuse functions, and with no counterpoise correction. Open shells are unrestricted, and so is a singlet where that lowers it. Each species has the spin that is lowest in ωB97M-V, which is the main method. ωB97M(2) is a double hybrid. Its second-order term can fail badly for a partly filled d shell, above all in the first row.", "CCSD(T)": "On restricted Hartree–Fock orbitals, in x2c-TZVPPall, plus MP2's change on going to x2c-QZVPPall with added diffuse functions. Hf to Hg instead have cc-pwCVTZ-PP and cc-pwCVQZ-PP, with core potentials. The valence is correlated, with any shells just under it, and the rest is frozen. It isn't extrapolated to a complete basis. Where CCSD(T)'s reference wasn't Hartree–Fock's lowest determinant, both runs of MP2 kept that reference, by maximum overlap. ", "thermal_terms": "An ideal gas at 1 bar, of rigid rotors with PBE0-D3(BJ)'s unscaled harmonic vibrations. The entropy of modes under about 100 cm⁻¹ is damped by Grimme's formula. Only one conformer counts, so entropies and free energies of floppy molecules are rough. All the methods share these terms, and the spin–orbit shift.", "charges_and_bond_orders": "Intrinsic charges and spin populations come from the DFT code's own form of intrinsic atomic orbitals, and bond orders are Wiberg–Mayer indices in similar orbitals.", "spin_orbit_coupling": "Only degenerate radicals' first-order lowering is counted, from their PBE0 orbitals, or for a free atom from the DFT code's built-in PBE atom."}, "check_against_measurements": "This reaction counts as unchecked, as the check had too few cases like it. On 30 measured transition metals' bond enthalpies (nearly all to F, Cl or methyl, and none of them to Zr or Hf), ωB97M-V is off by a mean of 18 kJ/mol (4.8%), and passes the marks that were set beforehand.", "check_of_the_search": "Of 139 random reactions that were searched again, with 2.5 times the effort and other random starts, 0 of 263 species and 2 of 32 saddles came out over 4 kJ/mol lower. The largest fall in a barrier was 41 kJ/mol (13%). The reaction enthalpies moved by a mean of 0.1 kJ/mol (0.04%). That leaves out 1 whose repeat hadn't ended.", "doubts": ["Some of these results are doubtful; see the notes after them."], "products_less_reactants": {"enthalpy_at_298_K_kJ_per_mol": {"ωB97M-V": 222.3, "PBE0-D3(BJ)": 204.9, "r²SCAN-D4": 224.2, "ωB97M(2)": 255.0, "CCSD(T)": 215.0}, "agreement": "The 5 values agree on its sign. They span 50 kJ/mol, or 23% of ωB97M-V's.", "its_parts_kJ_per_mol": {"ωB97M-V electronic energy": 230.6, "spin–orbit shift": 0.0, "PBE0-D3(BJ) zero-point energy": -11.4, "heating to 298 K": 3.1}, "PBE0-D3(BJ)_entropy_at_298_K_J_per_mol_K": 193, "ωB97M-V_Gibbs_energy_at_1_bar_kJ_per_mol": {"298 K": 165, "500 K": 125, "700 K": 85}, "D3(BJ)_dispersion's_part_of_PBE0's_value_kJ_per_mol": 12.0}, "the_broken_bond_in_PBE0-D3(BJ)": {"ligand": "allyl", "binds": "by 3 of its 3 possible donor atoms", "distances_Å": {"Mn–C": [2.148, 2.152, 2.152]}, "sum_of_those_bonds'_orders": 0.89, "ligand's_intrinsic_charge_e": -0.48, "ligand's_Bader_charge_e": -0.47, "electronic_energy_to_part_the_unrelaxed_fragments_kJ_per_mol": 309, "their_relaxation_afterwards_kJ_per_mol": {"the rest": -67, "the ligand": -29}}, "ceilings_on_the_rate": {"method": "A rough ceiling, as no path was searched: the equilibrium constant, times the rate at which the two products would rejoin if every collision of hard spheres 5 Å across did so, and at most kT/h. A barrier to rejoining, a change of spin or the need to line up makes the real rate lower, perhaps by powers of ten. It's the forward rate alone, in the high-pressure limit, so a small molecule at a reactor's pressure can be far slower, and a surface far faster. The rates aren't checked against measurements, and an error of 10 kJ/mol changes one 8-fold at 300 °C. The methods share their entropies, whose error can be tenfold too, and isn't in the spread.", "200 °C": {"log10_of_the_rate_per_s": {"ωB97M-V": -4.5, "PBE0-D3(BJ)": -2.6, "r²SCAN-D4": -4.7, "ωB97M(2)": -8.1, "CCSD(T)": -3.7}, "spread_across_methods_in_powers_of_ten": 5.5, "in_ωB97M-V": {"set_by": "the products' parting", "ΔH_kJ_per_mol": 221, "log10_of_the_prefactor_of_exp(−ΔH/RT)_per_s": 19.9}}, "300 °C": {"log10_of_the_rate_per_s": {"ωB97M-V": -0.2, "PBE0-D3(BJ)": 1.4, "r²SCAN-D4": -0.4, "ωB97M(2)": -3.2, "CCSD(T)": 0.4}, "spread_across_methods_in_powers_of_ten": 4.6, "in_ωB97M-V": {"set_by": "the products' parting", "ΔH_kJ_per_mol": 220, "log10_of_the_prefactor_of_exp(−ΔH/RT)_per_s": 19.8}}, "400 °C": {"log10_of_the_rate_per_s": {"ωB97M-V": 2.8, "PBE0-D3(BJ)": 4.1, "r²SCAN-D4": 2.6, "ωB97M(2)": 0.2, "CCSD(T)": 3.3}, "spread_across_methods_in_powers_of_ten": 3.9, "in_ωB97M-V": {"set_by": "the products' parting", "ΔH_kJ_per_mol": 218, "log10_of_the_prefactor_of_exp(−ΔH/RT)_per_s": 19.7}}}, "species": [{"species": "Mn(allyl)2", "name": "bis(allyl)manganese", "formula": "C6H10Mn", "spin": "quartet", "⟨S²⟩_in_ωB97M-V": 3.872, "spins_tried": ["doublet", "quartet", "sextet"], "electronic_energies_of_other_low_spins_over_this_one_kJ_per_mol": {"sextet": {"ωB97M-V": 3.7, "PBE0-D3(BJ)": 3.1, "r²SCAN-D4": 27.6, "ωB97M(2)": 44.1}}, "starts_relaxed": {"by the learned potential": 74, "by DFT, until clearly higher": 4}, "in_PBE0-D3(BJ)": {"bonds_to_the_centre": [{"ligand": "allyl", "count": 1, "binds": "by 3 of its 3 possible donor atoms", "distances_Å": {"Mn–C": [2.148, 2.152, 2.152]}, "sum_of_those_bonds'_orders": 0.89, "ligand's_intrinsic_charge_e": -0.48}, {"ligand": "allyl", "count": 1, "binds": "by 3 of its 3 possible donor atoms", "distances_Å": {"Mn–C": [1.994, 2.071, 2.071]}, "sum_of_those_bonds'_orders": 1.39, "ligand's_intrinsic_charge_e": -0.58}], "angles_degrees": {"allyl–Mn–allyl": [169]}, "centre's_charge_e": {"intrinsic": 1.07, "Bader": 1.05}, "centre's_intrinsic_spin_population": 3.4, "dipole_moment_D": 1.02, "highest_filled_level_eV": -4.87, "orbital_gap_eV": 3.68, "zero_point_energy_kJ_per_mol": 364.1, "entropy_at_298_K_J_per_mol_K": 383, "strongest_harmonic_infrared_bands_[cm⁻¹,km/mol]": [[1010, 29], [1029, 27], [1221, 24], [1507, 19], [1568, 44]], "atoms_Å": "Mn 0.000 0.000 0.000; C 0.936 0.833 -1.750; C 1.750 1.071 -0.638; C 1.291 1.628 0.559; H 1.317 0.283 -2.598; H 0.106 1.504 -1.966; H 2.682 0.509 -0.588; H 1.936 1.669 1.426; H 0.492 2.368 0.541; C -1.296 -0.219 1.600; C -1.389 -1.273 0.652; C -1.654 -1.018 -0.720; H -1.979 0.627 1.535; H -0.969 -0.447 2.606; H -0.985 -2.247 0.925; H -1.590 -1.835 -1.426; H -2.369 -0.245 -0.997"}}, {"species": "Mn(allyl)", "name": "(allyl)manganese", "formula": "C3H5Mn", "spin": "septet", "⟨S²⟩_in_ωB97M-V": 12.009, "spins_tried": ["singlet", "triplet", "quintet", "septet"], "electronic_energies_of_other_low_spins_over_this_one_kJ_per_mol": {"broken-symmetry quintet (a mixture of spins, with ⟨S²⟩ = 6.58 in ωB97M-V)": {"ωB97M-V": 15.6, "PBE0-D3(BJ)": 50.4, "r²SCAN-D4": 64.6, "ωB97M(2)": 49.4}}, "starts_relaxed": {"by the learned potential": 68, "by DFT, until clearly higher": 4}, "in_PBE0-D3(BJ)": {"bonds_to_the_centre": [{"ligand": "allyl", "count": 1, "binds": "by 3 of its 3 possible donor atoms", "distances_Å": {"Mn–C": [2.299, 2.3, 2.302]}, "sum_of_those_bonds'_orders": 0.71, "ligand's_intrinsic_charge_e": -0.77}], "centre's_charge_e": {"intrinsic": 0.77, "Bader": 0.6}, "centre's_intrinsic_spin_population": 5.7, "dipole_moment_D": 0.45, "highest_filled_level_eV": -5.03, "orbital_gap_eV": 3.31, "zero_point_energy_kJ_per_mol": 178.8, "entropy_at_298_K_J_per_mol_K": 319, "strongest_harmonic_infrared_bands_[cm⁻¹,km/mol]": [[717, 40], [816, 86], [1027, 24], [1257, 28], [1556, 66]], "atoms_Å": "Mn 0.000 0.000 0.000; C 1.841 1.261 -0.558; C 1.286 1.813 0.599; C 0.987 1.099 1.762; H 2.518 0.412 -0.476; H 1.960 1.866 -1.446; H 0.811 2.788 0.493; H 1.596 0.236 2.033; H 0.479 1.584 2.583"}}, {"species": "allyl", "name": "allyl radical", "formula": "C3H5", "smiles": "[CH2]C=C", "spin": "doublet", "⟨S²⟩_in_ωB97M-V": 0.783}], "notes_on_the_results": {"doubts": ["In ωB97M-V the sextet of Mn(allyl)2 is only 4 kJ/mol higher, which is too little to be sure of its spin.", "CCSD(T) is unsure for Mn(allyl)2, whose T1 diagnostic is 0.048.", "The DFT code warned of Mn(allyl)2 in CCSD(T) (failed full ci check), so that method's value is less sure.", "The DFT code warned of allyl in CCSD(T) (reference not lowest), so that method's value is less sure."]}, "run_times": ["search over shapes, conformers and spins, with the learned potential OrbMol-v2, 3 runs (8 to 17 atoms): 24 to 195 s each on 4 vCPUs (AMD EPYC).", "PBE0-D3(BJ) relaxations and vibrations, in the DFT code (17 atoms): 1,129 s on 8 vCPUs (AMD EPYC).", "single points in four functionals, with PBE0's charges and bond orders, in the DFT code, 2 runs (17 atoms): 176 to 302 s each on 8 vCPUs (AMD EPYC).", "PBE0-D3(BJ) relaxations and vibrations, in the DFT code, 2 runs (8 to 9 atoms): 36 to 478 s each on 4 vCPUs (AMD EPYC).", "single points in four functionals, with PBE0's charges and bond orders, in the DFT code, 3 runs (8 to 9 atoms): 14 to 228 s each on 4 vCPUs (AMD EPYC).", "CCSD(T) in a triple-zeta basis, and MP2 in a quadruple-zeta one, in the DFT code, in which at least one calculation stopped for want of memory (17 atoms): 325 s on 16 vCPUs (AMD EPYC).", "CCSD(T) in a triple-zeta basis, and MP2 in a quadruple-zeta one, in the DFT code (17 atoms): 1,050 s on 32 vCPUs (Intel Xeon).", "CCSD(T) in a triple-zeta basis, and MP2 in a quadruple-zeta one, in the DFT code, 3 runs (8 to 9 atoms): 27 to 207 s each on 8 vCPUs (AMD EPYC).", "PBE0-D3(BJ) single points of the two unrelaxed fragments, in the DFT code (9 atoms): 12 s on 4 vCPUs (AMD EPYC)."]}